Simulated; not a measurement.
{"formula": "AgZnGaS3", "space_group": "Cm", "property": "surface energy and band edges", "of": {"face": "(1 1 0)", "terminations": ["Ag, with S at 0.64 Å and Zn at 1.20 Å beneath it as cut", "S, with Ga at 0.56 Å beneath it as cut"]}, "method": {"name": "r²SCAN on a slab", "program": "dft"}, "notes": ["The cut breaks 5.8 Ag–S (2.54 to 2.55 Å), 2.9 Ga–S (2.34 Å) and 2.9 Zn–S (2.33 Å) bonds per nm², for the two new faces together.", "The slab's two sides differ, so its energy and stress are their means, and any pair of numbers is in the order of the terminations.", "The slab is bare and stoichiometric. A learned potential (PET-OMat) chose its cut.", "The remaining notes are on the crystal's structure and ground state.", "r²SCAN puts Cu's and Ag's filled d levels too high, so such a compound's gap is typically 0.6 to 1.1 eV too narrow, and can close."], "caution": "Some of these results are doubtful; see the notes after them.", "structure": {"cell": {"a": 12.933, "b": 3.798, "c": 5.666, "beta": 115.86}, "sites": [["Ag", "2a", 0, 0, 0], ["Zn", "2a", 0.3326, 0, 0.3155], ["Ga", "2a", 0.6638, 0, 0.6643], ["S", "2a", 0.1777, 0, 0.4378], ["S", "2a", 0.4986, 0, 0.6981], ["S", "2a", 0.8182, 0, 0.0662]], "relaxed_in": "r²SCAN", "starting_structure": "a calculated one, made by putting other elements into a structure from the Materials Project or the Crystallography Open Database and relaxing it with the learned potential PET-OMat", "slab": {"atoms": 36, "thickness_A": 21.7, "surface_cell": {"a": 5.67, "b": 6.74, "gamma": 114.7}}}, "values": {"mean_surface_energy_J_per_m2": null, "ionisation_energy_eV": null, "electron_affinity_eV": null}, "ground_state": {"method": "r²SCAN", "program": "dft", "energy_above_hull_meV_per_atom": 22, "magnetic_order": "none"}, "notes_on_the_results": {"notes": ["As cut, the slab seems to have an electric field inside, from a polar cut or from charge that passes between its sides, and it wasn't relaxed. Another termination of this face needn't have one. Such a field tilts a slab's levels, and makes its energy depend on its thickness. So its figures are unreliable, and none is given as a value."], "on_the_method": {"known_error": "None applies, since it gives no value."}}, "run_times": {"this_property": ["The learned potential PET-OMat, first guess at the structure, which DFT may not use (6 atoms): 8 s on 4 vCPUs (Intel Xeon).", "The learned potential PET-OMat, screening and relaxations of candidate slabs, 5 runs (at most 128 atoms): from 41 s (1 face) to 2.3 min (14 faces) on 16 vCPUs, summing to 5.8 min.", "r²SCAN relaxation in a fixed cell (36 atoms, 6 k-points, cell with vacuum, 5 steps): 55 s on 4 vCPUs (Intel Xeon 6975P-C).", "r²SCAN relaxation in a fixed cell (54 atoms, 6 k-points, cell with vacuum, 5 steps): 38 s on 16 vCPUs (AMD EPYC).", "r²SCAN single point, 10 runs: from 6 s (6 atoms, 104 k-points) to 95 s (24 atoms, 24 k-points, cell with vacuum) on 4 vCPUs, summing to 5.4 min.", "r²SCAN single point, 14 runs: from 26 s (36 atoms, 12 k-points, cell with vacuum) to 4.4 min (72 atoms, 50 k-points, cell with vacuum) on 16 vCPUs (AMD EPYC), summing to 18 min.", "r²SCAN single point with band energies (54 atoms, 8 k-points, bands at 22 k-points, cell with vacuum): 74 s on 16 vCPUs (AMD EPYC).", "r²SCAN single point with band energies, 2 runs (6 atoms, bands at 1 k-point): 10 s (135 k-points) and 13 s (72 k-points) on 4 vCPUs (AMD EPYC).", "HSE06 single point with band energies (6 atoms, 135 k-points, bands at 1 k-point): 27 s on 16 vCPUs (AMD EPYC).", "HSE06 single point (36 atoms, 6 k-points, cell with vacuum): 9.9 min on 16 vCPUs (AMD EPYC).", "Together these used 10 vCPU-hours.", "These runs were for 6 cuts of its faces together."]}}